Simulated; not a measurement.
{"capacitor": "A film of polar (Pca2₁) Hf₀.₅Zr₀.₅O₂ (001), 8 cation planes thick, at the polar bulk's lattice, between Ti-ended TiN(111) electrodes, with Nb in place of all the outermost cations and 1/2 O added for each outermost cation at the top face", "model": "It's a periodic stack at 0 K, which starts as one domain with abrupt, coherent interfaces, though the search may move their outermost anions. One slab of the electrode joins the film's top to the next image's bottom, which shorts the capacitor. The cell's area is 79.2 Å², each plane has 6 of the film's cations, and the electrodes are strained onto it. The alloy is one ordered arrangement, with the same composition in every layer, so its gap can differ from a random alloy's. Unless a change is named, the film starts stoichiometric, with each face ending in half of a plane of O, one for each outermost cation. Polarisation is counted from the cubic fluorite's, with every O kept between its two planes of cations.", "method": "Plane-wave PAW DFT in VASP 6.6.1 at 520 eV, with 2 irreducible k-points, Gaussian smearing of 0.15 eV and no spin. For each face the learned potential PET-MAD proposed structures, from a basin-hopping search of the registry and the outermost atoms' places, at one orientation of the electrode. Where it found several low ones, they were ranked by three DFT steps each, in a film of 6 cation planes whose middle was held as in the bulk. The whole stack's atoms and its third cell vector were then relaxed in r²SCAN+rVV10, with PET-MAD proposing the steps. Every other method is a single point on that structure. A barrier is the distance from the Fermi level to the film's band edge, extrapolated to its outermost cations along the straight line of the electrostatic potential at its middle's atoms, whose slope is the field. In a polar (001) fluorite that line is fitted with a tail from each face, which falls to 31% a plane, so its field is the one that the middle would have without the faces' distortions. r²SCAN+rVV10's edges are those of a crystal that repeats the film's middle, on a Γ-centred mesh and without spin–orbit coupling. Each other method's edges are those, moved by its difference from r²SCAN+rVV10 in the bulk. r²SCAN+rVV10, PBEsol, LDA and RPBE, whose gaps are too small, are each self-consistent in the whole stack, as is TASK, whose gap is wider. The values with HSE06's edges keep r²SCAN+rVV10's potential and Fermi level in the stack. The polarisation is the Berry phase of the crystal that repeats the middle, and the displacement field adds the electrons' response to the film's field, by PBEsol's optical permittivity. A layer's offset is null where it lacks a fifth or more of the bulk's anions. A contact is a pair within 1.2 times the sum of its covalent radii, and isn't a bond where anions lie between two metals.", "known_errors": "These ideal interfaces miss our marks against measured ones, which are rough, oxidised and full of defects. Our 52 barriers with HSE06's edges are a mean of 0.6 eV (28%) off, counting three that we couldn't calculate as wholly wrong, and their changes between electrodes 0.47 eV (94%), with 71% of signs right. In GaN the Fermi level always came out too near the valence band, by up to 1.2 eV. In our own tests, HSE06 in the whole stack differed from its edges alone by a mean of 0.15 eV, and by up to 0.7 (25%). An electrode twice as thick moved two stacks' barriers by up to 0.07 eV (3%), and Quantum ESPRESSO matched VASP's PBEsol barriers to a mean of 0.01 eV (under 1%). The barriers' changes on switching also miss our mark. Eight are a mean of 0.7 eV (130%) from measured ones, which is worse than guessing no change. SrRuO₃'s screening length on BaTiO₃ is 2.1 and 3.4 times two measured ones. An electrode twice as thick moved two stacks' changes by 0.05 eV (14 and 10%). The four built-in voltages that we checked against measurements were a mean of 1.3 V (about 190%) off, and two had the wrong sign. These energies have no measured values to be checked against. Faces of nearly the same energy can have very different barriers, and the search can miss a lower one. Between HfO₂, Hf₀.₅Zr₀.₅O₂ and ZrO₂ on one electrode, beyond the usual shift between those films, 30% of the barriers differed by over 0.25 eV (14% of their mean), and the worst by 2.5 eV, which can reverse the change on switching. So such a difference may come from the face that was found, and not from the film or electrode.", "numerical_checks": {"polarised_upwards": "The relaxation took 8 DFT points, and left a largest force of 0.013 eV/Å. With the faces' tails fitted, r²SCAN+rVV10's voltage across the film, as the top's barrier less the bottom's, is 0.35 V, where a plain line gives 0.43. A single point with spin ended with moments of up to 0.28 µB, on Ti, and an energy 0.055 eV a cell lower. A finer k-mesh moves PBEsol's barriers by up to 0.006 eV (0.2% of its gap), and the voltage across the film from 0.327 to 0.334 V (by 2%). Spin moves r²SCAN+rVV10's barriers by up to 0.042 eV (0.9% of its gap), and the voltage across the film from 0.353 to 0.394 V (by 12%).", "polarised_downwards": "The relaxation took 15 DFT points, and left a largest force of 0.024 eV/Å. With the faces' tails fitted, r²SCAN+rVV10's voltage across the film, as the top's barrier less the bottom's, is 1.28 V, where a plain line gives 1.00. A single point with spin ended with moments of up to 0.59 µB, on Nb, and an energy 0.129 eV a cell lower. A finer k-mesh moves PBEsol's barriers by up to 0.001 eV (0.0% of its gap), and the voltage across the film from 1.177 to 1.176 V (by 0%). Spin moves r²SCAN+rVV10's barriers by up to 0.027 eV (0.6% of its gap), and the voltage across the film from 1.275 to 1.326 V (by 4%)."}, "the_film's_bulk": {"lattice": "stress-free", "atoms_in_its_cell": 12, "that_cell's_r²SCAN+rVV10_edges_A": [5.245, 5.035, 5.057], "angles_deg": [90.0, 90.0, 90.0], "gaps_eV": {"r²SCAN+rVV10": 4.59, "PBEsol": 4.03, "LDA": 3.97, "RPBE": 4.14, "TASK": 5.33, "HSE06": 5.75}, "the_polar_phase's_r²SCAN+rVV10_polarisation_across_the_film_uC_per_cm2": 54.7, "its_PBEsol_optical_permittivity": 5.22}, "the_electrodes": {"crystal": "rock-salt TiN", "face": "Ti-ended TiN(111)", "r²SCAN+rVV10_bulk_a_b_c_A": [4.222, 4.222, 4.222], "principal_strains_to_fit_the_film_percent": [1.4, 1.2], "atomic_planes": 7, "atoms_in_its_first_plane": {"Ti": 10}}, "on_switching": {"about": "Each polarity has its own lowest interfaces, so these include any change in their bonding or registry, which a real electrode may not follow. The effective screening length is ε₀ times the barrier's change over the displacement field's, and is negative where that bonding outweighs the imperfect screening.", "the_bottom_electrode": {"electron_barrier_with_the_polarisation_pointing_away_less_towards_it_eV": {"r²SCAN+rVV10": 0.62, "PBEsol": 0.55, "LDA": 0.54, "RPBE": 0.58, "TASK": 0.73, "the_methods_agree_in_sign": "yes", "PBEsol_on_a_finer_k-mesh": 0.55, "r²SCAN+rVV10_with_spin": 0.61}, "r²SCAN+rVV10_effective_screening_length_A": 0.057}, "the_top_electrode": {"electron_barrier_with_the_polarisation_pointing_away_less_towards_it_eV": {"r²SCAN+rVV10": 0.3, "PBEsol": 0.3, "LDA": 0.31, "RPBE": 0.29, "TASK": 0.29, "the_methods_agree_in_sign": "yes", "PBEsol_on_a_finer_k-mesh": 0.29, "r²SCAN+rVV10_with_spin": 0.32}, "r²SCAN+rVV10_effective_screening_length_A": 0.027}, "built-in_voltage_as_the_top's_electron_barrier_less_the_bottom's_interpolated_to_no_displacement_field_V": {"r²SCAN+rVV10": 0.91, "PBEsol": 0.84, "LDA": 0.84, "RPBE": 0.86, "TASK": 1.02, "the_methods_agree_in_sign": "yes"}, "mean_of_the_two_electron_barriers_upwards_less_downwards_eV": {"r²SCAN+rVV10": 0.16, "PBEsol": 0.13, "LDA": 0.12, "RPBE": 0.15, "TASK": 0.22, "the_methods_agree_in_sign": "yes"}, "energy_polarised_upwards_less_downwards_J_per_m2": {"r²SCAN+rVV10": -0.46, "PBEsol": -0.33, "LDA": -0.28, "RPBE": -0.42, "the_methods_agree_in_sign": "yes", "PBEsol_on_a_finer_k-mesh": -0.32, "r²SCAN+rVV10_with_spin": -0.44}, "r²SCAN+rVV10_voltage_on_the_top_electrode_that_would_make_both_equally_stable_to_first_order_V": 0.47}, "what_the_change_does": {"about": "These are against the same capacitor with no change. The changed face was searched afresh, so they include any change in its reconstruction or registry, which can outweigh a small change's own effect.", "without_the_change": "It stays polar, with 90% of the bulk's polarisation across its middle, though at a face it became distorted.", "polarised_upwards": {"outcome": "It stays polar, with 105% of the bulk's polarisation across its middle.", "shift_of_the_top's_electron_barrier_eV": {"r²SCAN+rVV10": 0.94, "PBEsol": 0.82, "LDA": 0.8, "RPBE": 0.87, "TASK": 1.12, "the_methods_agree_in_sign": "yes"}}, "polarised_downwards": {"outcome": "It stays polar, with 77% of the bulk's polarisation across its middle, though at a face it became distorted.", "shift_of_the_top's_electron_barrier_eV": {"r²SCAN+rVV10": 0.7, "PBEsol": 0.65, "LDA": 0.65, "RPBE": 0.66, "TASK": 0.78, "the_methods_agree_in_sign": "yes"}}}, "polarised_upwards": {"outcome": "It stays polar, with 105% of the bulk's polarisation across its middle.", "between_the_outermost_cation_planes_A": 17.57, "barriers_at_the_bottom_and_top_eV": {"HSE06's edges on r²SCAN+rVV10's line-up": {"for_electrons": [1.4, 1.75], "for_holes": [4.37, 4.02]}, "r²SCAN+rVV10": {"for_electrons": [0.98, 1.33], "for_holes": [3.64, 3.28]}, "PBEsol": {"for_electrons": [0.81, 1.14], "for_holes": [3.24, 2.91]}, "LDA": {"for_electrons": [0.78, 1.1], "for_holes": [3.22, 2.89]}, "RPBE": {"for_electrons": [0.86, 1.2], "for_holes": [3.3, 2.97]}, "TASK": {"for_electrons": [1.22, 1.63], "for_holes": [4.13, 3.72]}, "PBEsol_on_a_finer_k-mesh": {"for_electrons": [0.8, 1.14], "for_holes": [3.25, 2.91]}, "r²SCAN+rVV10_with_spin": {"for_electrons": [0.94, 1.33], "for_holes": [3.68, 3.28]}}, "upward_field_in_the_film_MV_per_cm": {"r²SCAN+rVV10": 2.0, "PBEsol": 1.9, "LDA": 1.9, "RPBE": 1.9, "TASK": 2.3}, "r²SCAN+rVV10_in_the_middle": {"upward_polarisation_of_its_structure_at_no_field_uC_per_cm2": 57.5, "upward_displacement_field_uC_per_cm2": 58.4, "strain_across_the_film_percent": -0.1}, "r²SCAN+rVV10_cation_planes_from_the_bottom": {"height_A": [0.0, 2.49, 5.02, 7.55, 10.08, 12.6, 15.15, 17.57], "cations'_offset_above_their_layer's_anions_A": [null, 0.29, 0.3, 0.3, 0.3, 0.3, 0.3, 0.18], "that_offset_in_the_bulk_A": [0.29, 0.29, 0.29, 0.29, 0.29, 0.29, 0.29, 0.29], "states_at_the_Fermi_level_per_eV_and_cation": [0.2, 0.0096, 0.0011, 0.0001, 0.00015, 0.0013, 0.023, 0.33], "cations'_mean_Bader_charge_e": [2.21, 2.67, 2.67, 2.67, 2.67, 2.67, 2.63, 1.78]}, "r²SCAN+rVV10_interfaces": {"bottom": {"outermost_cations_to_the_electrode's_first_plane_A": 2.79, "that_plane's_buckling_A": 0.17, "outermost_non-metals'_heights_beyond_those_cations_A": {"O": [1.41, 1.46, 1.5, 1.54, 1.69, 1.69]}, "contacts_from_the_film_to_the_electrode": [{"pair": "O–Ti", "per_nm2": 22.7, "shortest_and_mean_A": [2.08, 2.15]}, {"pair": "Zr–Ti", "per_nm2": 12.6, "shortest_and_mean_A": [2.92, 3.42]}, {"pair": "Hf–Ti", "per_nm2": 13.9, "shortest_and_mean_A": [2.94, 3.47]}], "Bader_charge_of_the_electrode's_nearer_half_e_per_nm2": 6.11, "outermost_non-metals'_mean_Bader_charges_e": {"O": -1.4}, "search": "PET-MAD relaxed 192 structures, and DFT tried 4. In J/m² over the chosen one they had 0.05, 0.00, 0.08, 0.08 in r²SCAN+rVV10, roughly, and -0.01, 0.00, 0.02, 0.09 on PET-MAD."}, "top": {"outermost_cations_to_the_electrode's_first_plane_A": 2.51, "that_plane's_buckling_A": 0.34, "outermost_non-metals'_heights_beyond_those_cations_A": {"O": [0.72, 1.15, 1.15, 1.18, 1.23, 1.33, 1.34, 1.35, 1.35]}, "contacts_from_the_film_to_the_electrode": [{"pair": "O–Ti", "per_nm2": 30.3, "shortest_and_mean_A": [1.97, 2.13]}, {"pair": "Nb–Ti", "per_nm2": 25.2, "shortest_and_mean_A": [2.58, 3.18]}], "the_film_is_reconstructed_here": "Its outermost cations lie up to 1.1 Å from the bulk's sites.", "Bader_charge_of_the_electrode's_nearer_half_e_per_nm2": 9.11, "outermost_non-metals'_mean_Bader_charges_e": {"O": -1.31}, "search": "PET-MAD relaxed 192 structures, and DFT tried 4. In J/m² over the chosen one they had 0.05, 0.00, 0.05, 0.03 in r²SCAN+rVV10, roughly, and -0.04, 0.00, 0.00, 0.03 on PET-MAD."}}, "r²SCAN+rVV10_structure": {"formula": "O99Hf21Zr21Nb6Ti40N30", "cell_A": [[5.245, 0.0, 0.0], [0.005, 15.105, 0.0], [-0.678, 1.435, 30.006]], "only_these_atoms_are_printed": "those from 0.7 Å inside the outermost cations' planes to 3.7 Å outside", "atoms_x_y_z_A": "Ti 3.41 11.97 -2.89; Ti 0.81 10.45 -2.86; Ti 0.75 13.50 -2.85; Ti 0.78 4.45 -2.78; Ti 3.42 2.85 -2.77; Ti 3.25 14.99 -2.77; Ti 3.31 8.98 -2.76; Ti 0.69 1.40 -2.76; Ti 3.38 5.93 -2.73; Ti 0.77 7.45 -2.72; O 4.32 10.54 -1.69; O 1.70 12.00 -1.69; O 4.24 1.26 -1.54; O 1.46 14.92 -1.50; O 4.12 13.52 -1.46; O 1.45 9.05 -1.41; Hf 5.09 15.00 -0.06; Zr 2.52 7.53 -0.03; Zr 2.54 2.45 -0.01; Hf 5.17 4.94 0.00; Hf 5.21 9.90 0.04; Zr 2.58 12.56 0.07; O 3.46 5.90 0.67; Nb 4.62 1.83 17.47; Nb 2.01 5.48 17.48; Nb 0.50 7.66 17.58; Nb 3.08 9.80 17.60; Nb 0.41 12.67 17.62; Nb 3.10 14.81 17.63; O 4.58 11.00 18.28; O 1.91 11.63 18.71; O 4.14 8.37 18.72; O 0.92 1.47 18.75; O 3.54 5.76 18.80; O 1.64 8.95 18.90; O 4.27 13.53 18.90; O 1.08 4.36 18.92; O 3.68 2.92 18.92; Ti 0.06 15.07 19.89; Ti 2.74 7.28 19.96; Ti 2.74 1.43 20.01; Ti 0.09 11.92 20.06; Ti 0.13 5.78 20.07; Ti 2.60 13.37 20.08; Ti 0.14 2.90 20.12; Ti 2.76 4.33 20.14; Ti 2.62 10.41 20.16; Ti 0.08 8.79 20.22; N 3.57 14.95 21.17; N 0.88 13.45 21.17; N 3.59 11.90 21.21; N 0.90 10.36 21.25; N 3.52 8.87 21.26; N 0.98 7.34 21.26"}}, "polarised_downwards": {"outcome": "It stays polar, with 77% of the bulk's polarisation across its middle, though at a face it became distorted.", "between_the_outermost_cation_planes_A": 17.62, "barriers_at_the_bottom_and_top_eV": {"HSE06's edges on r²SCAN+rVV10's line-up": {"for_electrons": [0.78, 2.05], "for_holes": [4.96, 3.68]}, "r²SCAN+rVV10": {"for_electrons": [0.35, 1.63], "for_holes": [4.22, 2.95]}, "PBEsol": {"for_electrons": [0.25, 1.43], "for_holes": [3.75, 2.58]}, "LDA": {"for_electrons": [0.24, 1.41], "for_holes": [3.72, 2.55]}, "RPBE": {"for_electrons": [0.28, 1.48], "for_holes": [3.84, 2.64]}, "TASK": {"for_electrons": [0.49, 1.92], "for_holes": [4.81, 3.39]}, "PBEsol_on_a_finer_k-mesh": {"for_electrons": [0.25, 1.43], "for_holes": [3.75, 2.58]}, "r²SCAN+rVV10_with_spin": {"for_electrons": [0.33, 1.65], "for_holes": [4.25, 2.92]}}, "upward_field_in_the_film_MV_per_cm": {"r²SCAN+rVV10": 7.2, "PBEsol": 6.7, "LDA": 6.7, "RPBE": 6.9, "TASK": 8.1}, "r²SCAN+rVV10_in_the_middle": {"upward_polarisation_of_its_structure_at_no_field_uC_per_cm2": -42.3, "upward_displacement_field_uC_per_cm2": -39.0, "strain_across_the_film_percent": 0.4}, "r²SCAN+rVV10_cation_planes_from_the_bottom": {"height_A": [0.0, 2.31, 4.82, 7.36, 9.9, 12.44, 14.98, 17.62], "cations'_offset_above_their_layer's_anions_A": [null, -0.15, -0.23, -0.23, -0.23, -0.23, -0.22, -0.16], "that_offset_in_the_bulk_A": [-0.29, -0.29, -0.29, -0.29, -0.29, -0.29, -0.29, -0.29], "states_at_the_Fermi_level_per_eV_and_cation": [0.33, 0.045, 0.0084, 0.00051, 0.00015, 0.0011, 0.013, 0.35], "nearest_phase_of_each_pair_of_neighbouring_layers": ["distorted", "polar downwards", "polar downwards", "polar downwards", "polar downwards", "polar downwards", "polar downwards, but distorted"], "cations'_mean_Bader_charge_e": [1.98, 2.54, 2.64, 2.67, 2.67, 2.67, 2.66, 2.05]}, "r²SCAN+rVV10_interfaces": {"bottom": {"outermost_cations_to_the_electrode's_first_plane_A": 2.65, "that_plane's_buckling_A": 0.17, "outermost_non-metals'_heights_beyond_those_cations_A": {"O": [1.25, 1.29, 1.29, 1.31, 1.47, 1.56]}, "contacts_from_the_film_to_the_electrode": [{"pair": "O–Ti", "per_nm2": 22.7, "shortest_and_mean_A": [2.08, 2.18]}, {"pair": "Hf–Ti", "per_nm2": 11.4, "shortest_and_mean_A": [2.86, 3.2]}, {"pair": "Zr–Ti", "per_nm2": 13.9, "shortest_and_mean_A": [2.9, 3.38]}], "the_film_is_reconstructed_here": "Its atoms under the outermost cations lie up to 0.9 Å from the bulk's sites.", "Bader_charge_of_the_electrode's_nearer_half_e_per_nm2": 5.87, "outermost_non-metals'_mean_Bader_charges_e": {"O": -1.41}, "search": "PET-MAD relaxed 192 structures, and DFT tried 4. In J/m² over the chosen one they had 0.00, 0.08, 0.08, 0.11 in r²SCAN+rVV10, roughly, and 0.00, 0.01, 0.04, 0.08 on PET-MAD."}, "top": {"outermost_cations_to_the_electrode's_first_plane_A": 2.57, "that_plane's_buckling_A": 0.25, "outermost_non-metals'_heights_beyond_those_cations_A": {"O": [1.27, 1.32, 1.37, 1.39, 1.39, 1.41, 1.42, 1.45, 1.46]}, "contacts_from_the_film_to_the_electrode": [{"pair": "O–Ti", "per_nm2": 34.1, "shortest_and_mean_A": [2.01, 2.12]}, {"pair": "Nb–Ti", "per_nm2": 22.7, "shortest_and_mean_A": [2.71, 3.14]}], "the_film_is_reconstructed_here": "Its outermost cations lie up to 1.4 Å from the bulk's sites.", "Bader_charge_of_the_electrode's_nearer_half_e_per_nm2": 10.14, "outermost_non-metals'_mean_Bader_charges_e": {"O": -1.35}, "search": "PET-MAD relaxed 192 structures, and DFT tried 3. In J/m² over the chosen one they had 0.00, 0.10, 0.16 in r²SCAN+rVV10, roughly, and 0.00, 0.04, 0.16 on PET-MAD."}}, "r²SCAN+rVV10_structure": {"formula": "O99Nb6Hf21Zr21Ti40N30", "cell_A": [[5.245, 0.0, 0.0], [0.005, 15.105, 0.0], [0.545, 2.208, 29.952]], "only_these_atoms_are_printed": "those from 0.7 Å inside the outermost cations' planes to 3.7 Å outside", "atoms_x_y_z_A": "N 2.85 7.55 -3.70; Ti 3.71 0.02 -2.74; Ti 1.05 1.52 -2.71; Ti 1.08 13.61 -2.69; Ti 3.63 3.05 -2.67; Ti 1.09 7.58 -2.65; Ti 3.73 6.01 -2.63; Ti 3.59 12.09 -2.61; Ti 1.01 4.58 -2.59; Ti 3.69 9.04 -2.59; Ti 1.05 10.58 -2.58; O 1.94 0.01 -1.56; O 4.54 1.52 -1.47; O 4.42 13.77 -1.31; O 1.85 12.09 -1.29; O 1.85 3.10 -1.29; O 4.51 4.35 -1.25; Zr 2.71 4.97 -0.12; Hf 0.13 12.42 -0.04; Zr 2.68 10.06 -0.02; Hf 0.17 2.73 -0.01; Hf 0.06 7.67 0.02; Zr 3.03 14.99 0.17; Nb 0.24 4.98 17.18; Nb 0.15 15.04 17.30; Nb 2.77 2.35 17.73; Nb 4.91 9.78 17.80; Nb 2.55 11.17 17.82; Nb 2.66 8.25 17.90; O 3.45 0.59 18.89; O 0.94 2.21 18.94; O 0.74 11.26 18.99; O 3.28 12.71 19.01; O 0.76 8.27 19.01; O 0.64 5.28 19.03; O 3.34 3.82 19.04; O 3.34 6.73 19.07; O 0.63 14.36 19.08; Ti 4.20 2.21 20.03; Ti 4.10 14.26 20.17; Ti 4.24 8.30 20.17; Ti 4.25 11.25 20.17; Ti 1.67 0.72 20.18; Ti 1.71 9.75 20.18; Ti 4.11 5.26 20.22; Ti 1.60 12.80 20.23; Ti 1.62 3.73 20.24; Ti 1.60 6.75 20.28; N 5.11 0.69 21.29; N 2.51 2.22 21.30; N 5.09 3.73 21.31"}}, "run_times": ["r²SCAN+rVV10 relaxation of the film's bulk crystal in VASP (12 atoms): 974 s on 32 vCPUs (AMD EPYC).", "r²SCAN+rVV10, PBEsol, LDA, RPBE, TASK band edges of the film's bulk crystal in VASP (12 atoms): 110 s on 32 vCPUs (AMD EPYC).", "HSE06 band edges of the film's bulk crystal in VASP (12 atoms): 2,856 s on 32 vCPUs (AMD EPYC).", "r²SCAN+rVV10 Berry phases and PBEsol optical permittivity of the film's bulk crystal in VASP (12 atoms): 1,084 s on 32 vCPUs (AMD EPYC).", "r²SCAN+rVV10 relaxation of an electrode's bulk crystal in VASP (8 atoms): 752 s on 16 vCPUs (AMD EPYC).", "search for an interface's structure with the learned potential PET-MAD, 4 runs (142 to 145 atoms): 593 to 835 s each on 32 vCPUs (AMD EPYC, Intel Xeon).", "first relaxation of a capacitor with the learned potential PET-MAD, 17 runs (178 to 217 atoms): 18 to 47 s each on 8 vCPUs (AMD EPYC, Intel Xeon).", "r²SCAN+rVV10 relaxation of a capacitor in VASP, with steps from PET-MAD, 20 runs (178 to 217 atoms): 2,155 to 11,340 s each on 32 vCPUs (AMD EPYC, Intel Xeon).", "r²SCAN+rVV10 single point of a capacitor in VASP, with Bader charges by critic2, 3 runs (214 to 217 atoms): 1,282 to 3,644 s each on 32 vCPUs (AMD EPYC).", "PBEsol, LDA, RPBE single points of a capacitor in VASP, 3 runs (214 to 217 atoms): 2,198 to 2,857 s each on 32 vCPUs (AMD EPYC, Intel Xeon).", "PBEsol single point of a capacitor in VASP, 3 runs (214 to 217 atoms): 1,738 to 3,536 s each on 32 vCPUs (AMD EPYC).", "r²SCAN+rVV10 single point of a capacitor with spin in VASP, 3 runs (214 to 217 atoms): 4,253 to 6,675 s each on 32 vCPUs (AMD EPYC, Intel Xeon).", "TASK single point of a capacitor in VASP, 3 runs (214 to 217 atoms): 1,863 to 2,815 s each on 32 vCPUs (AMD EPYC, Intel Xeon).", "r²SCAN+rVV10 band edges and Berry phase of a crystal that repeats the film's middle in VASP, 3 runs (12 atoms): 80 to 108 s each on 32 vCPUs (AMD EPYC)."]}